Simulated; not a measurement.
{"formula": "CaAgSb", "space_group": "P6_3/mmc", "property": "Bader charges", "method": {"name": "r²SCAN+rVV10, with Bader's analysis of the density", "program": "our DFT code", "known_error": "In our tests on over 100 crystals, our DFT code's and VASP's mean charges of an element differed by 0.01 e in the median, and by about 0.3 e at most, in perchlorates, where our DFT code's match a calculation with all the electrons."}, "notes": ["A Bader charge is not an oxidation state: in a salt it's usually smaller, and in an alloy it also counts how the atoms share the space.", "Our own script averages the atoms' charges, and gives any maximum of the density on a bond between two like atoms of a non-metal or metalloid to those atoms.", "Electrons between the atoms, as in an electride, count as an atom's unless the density has a maximum there.", "The values leave out spin–orbit coupling."], "caution": "The crystal's structure or ground state is in some doubt; see the notes after the results.", "values": {"mean_charges_e": {"Ca": 1.44, "Ag": -0.4, "Sb": -1.04}, "mean_basin_volumes_Å3": {"Ca": 14.8, "Ag": 24.6, "Sb": 36.3}}, "structure": {"cell": {"a": 4.695, "c": 7.935}, "sites": [["Ca", "2a", 0, 0, 0], ["Ag", "2c", "1/3", "2/3", 0.25], ["Sb", "2d", "1/3", "2/3", 0.75]], "relaxed_in": "r²SCAN+rVV10", "starting_structure": "a calculated one from the Open Quantum Materials Database"}, "ground_state": {"method": "r²SCAN+rVV10", "program": "our DFT code", "energy_above_hull_meV_per_atom": 26, "magnetic_order": "none"}, "notes_on_the_results": {"notes": ["The remaining notes are on the crystal's structure and ground state.", "The crystal lies 26 meV per atom above another structure of this formula, one built by analogy with a form of CaAgAs, in space group P-62m.", "Another structure of this formula, a measured one (COD 1509165) in space group Pnma, lies 18 meV per atom below the crystal.", "The ground state's bands, in r²SCAN+rVV10, touch or overlap only slightly, and that functional can close a real gap."]}, "run_times": {"this_property": ["Our DFT code, r²SCAN+rVV10 single point with Bader charges (6 atoms, 847 k-points): 27 s on 4 vCPUs (Intel Xeon)."]}}